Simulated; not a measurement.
{"formula": "SnSe2", "space_group": "R-3m", "property": "lattice thermal conductivity", "of": {"temperature_K": 600}, "method": {"name": "the phonons' Boltzmann equation with three-phonon, four-phonon and isotope scattering, and wave-like tunnelling between branches, on forces from r²SCAN+rVV10", "program": "The DFT code, phono3py 4.13 and FourPhonon 1.3, with our own scripts for the force constants", "known_error": "In our test of r²SCAN+rVV10 near 300 K on 14 crystals of layers or chains, and none of molecules, it was typically a factor of 1.4 from the measured value, and mostly too high."}, "notes": ["The conductivity is a mean over directions, for the perfect lattice as it is at 0 K, whether or not that survives to this temperature.", "The force constants were fitted to the forces in 96 randomly displaced supercells, with Born charges found by perturbation theory with r²SCAN.", "Across weak bonds the value is the least sure: in three layered crystals, other random supercells moved it by 11 to 24%, and the ratio of the best direction to the worst by up to 37%.", "The strongest bonds set the cubic forces' share, which says little of a loosely held atom.", "The carriers' medians are weighted by the heat that each mode carries, and that of the free path needn't be the product of the other two. These medians follow whichever modes still carry the heat, so more scattering can raise them.", "The carriers' speed along a direction is only its part that way, and the figures that name no direction are of the mean.", "Branches are counted from the lowest at each wavevector.", "The phonons' mesh has 6,615 wavevectors, and a listed mode's share of the heat is that of all its equivalent wavevectors together. The modes nearest Γ also stand for the longer waves that the mesh misses, so their shares, and those of the lowest frequencies, depend on the mesh.", "Tunnelling between branches is in the conductivity, and is left out of the shares of the heat and of the medians.", "The grains' walls are taken to scatter every phonon. The values by axis within one grain have the bulk crystal's tunnelling.", "Wavevectors q are in the reciprocal axes of the conventional cell.", "The values leave out spin–orbit coupling."], "caution": "The crystal's structure or ground state is in some doubt; see the notes after the results.", "structure": {"cell": {"a": 3.824, "c": 19.029}, "sites": [["Sn", "3a", 0, 0, 0], ["Se", "6c", 0, 0, 0.2506]], "relaxed_in": "r²SCAN+rVV10", "starting_structure": "a calculated one from the Alexandria database"}, "values": {"conductivity_W_per_m_K": 3.5, "conductivity_by_axis_W_per_m_K": {"a": 4.8, "b": 4.8, "c": 0.83}, "isotopically_pure_conductivity_W_per_m_K": 3.5, "conductivity_in_100_nm_grains_W_per_m_K": 2.7, "conductivity_by_axis_within_one_100_nm_grain_W_per_m_K": {"a": 3.8, "b": 3.8, "c": 0.46}, "frequency_below_which_heat_is_carried_in_100_nm_grains_cm-1": {"50%": 63, "90%": 131}, "percent_of_heat_by_the_lowest_three_branches_in_100_nm_grains": 86, "lattice_thermal_diffusivity_mm2_per_s": 2.3, "isochoric_heat_capacity_MJ_per_m3_K": 1.53, "heat_carriers": {"median_free_path_nm": 15, "median_speed_km_per_s": 2.3, "median_lifetime_ps": 4.7, "percent_of_heat_capacity_that_carries_half_the_heat": 3.3}, "heat_carriers_along_the_best_direction": {"median_speed_km_per_s": 2.1, "median_lifetime_ps": 4.5, "percent_of_heat_capacity_that_carries_half_the_heat": 2.2}, "heat_carriers_along_the_worst_direction": {"median_speed_km_per_s": 1.4, "median_lifetime_ps": 43, "percent_of_heat_capacity_that_carries_half_the_heat": 0.08}, "frequency_below_which_heat_is_carried_cm-1": {"50%": 53, "90%": 119}, "percent_of_heat_by_frequency_cm-1": {"0 to 20": 11, "20 to 40": 29, "40 to 60": 16, "60 to 80": 14, "80 to 100": 14, "100 to 120": 7, "120 to 140": 3, "140 to 160": 2, "over 160": 5}, "percent_of_heat_by_branch": {"1": 15, "2": 34, "3": 40, "4": 4, "5": 3, "6": 1, "7 to 9": 4}, "modes_that_carry_the_most_heat": [{"branch": 3, "at": "q = (1/21, 0, 0)", "equivalent_wavevectors": 6, "frequency_cm-1": 21, "speed_km_per_s": 4.3, "lifetime_ps": 43, "percent_of_heat": 2.4}, {"branch": 3, "at": "q = (0, 1/21, 1/5)", "equivalent_wavevectors": 6, "frequency_cm-1": 22, "speed_km_per_s": 4.2, "lifetime_ps": 41, "percent_of_heat": 1.7}, {"branch": 3, "at": "q = (1/21, 0, 1/5)", "equivalent_wavevectors": 6, "frequency_cm-1": 21, "speed_km_per_s": 4.2, "lifetime_ps": 41, "percent_of_heat": 1.7}, {"branch": 2, "at": "q = (1/21, 0, 0)", "equivalent_wavevectors": 6, "frequency_cm-1": 13, "speed_km_per_s": 2.6, "lifetime_ps": 85, "percent_of_heat": 1.7}, {"branch": 3, "at": "q = (0, 0, 1/5)", "equivalent_wavevectors": 2, "frequency_cm-1": 8, "speed_km_per_s": 2.2, "lifetime_ps": 460, "percent_of_heat": 1.6}, {"branch": 2, "at": "q = (0, 1/21, 1/5)", "equivalent_wavevectors": 6, "frequency_cm-1": 13, "speed_km_per_s": 2.5, "lifetime_ps": 84, "percent_of_heat": 1.2}, {"branch": 3, "at": "q = (1/21, 1/21, 1/5)", "equivalent_wavevectors": 12, "frequency_cm-1": 36, "speed_km_per_s": 4.1, "lifetime_ps": 18, "percent_of_heat": 1.1}, {"branch": 3, "at": "q = (1/21, 0, 2/5)", "equivalent_wavevectors": 6, "frequency_cm-1": 22, "speed_km_per_s": 3.8, "lifetime_ps": 36, "percent_of_heat": 0.9}], "heat_capacity_weighted_anharmonic_linewidth_percent_of_frequency": 3.4, "cubic_forces_at_classical_thermal_displacements_percent_of_harmonic": 24, "four_phonon_percent_of_heat_carrying_phonons_scattering": 10, "tunnelling_percent_of_conductivity": 3}, "ground_state": {"method": "r²SCAN+rVV10", "program": "dft", "energy_above_hull_meV_per_atom": 6, "magnetic_order": "none"}, "notes_on_the_results": {"notes": ["The conductivity would be 12% higher without four-phonon scattering, and 6% lower in the relaxation-time approximation.", "Our own correction for the longest sound waves, which phono3py's mesh samples poorly, gives 5% of the conductivity.", "Tunnelling isn't calculated again for the mean values without four-phonon scattering, with one isotope of each element and in grains, but is held at 0.11 W/(m K).", "By the fitted force constants, the lowest optical mode at Γ is 110 cm⁻¹, moving the atoms mostly perpendicular to c, with 100% of its kinetic energy on Se; and the lowest mode of the waves that double the cell, at q = (0, 0, 3/2), is 17 cm⁻¹, moving the atoms mostly perpendicular to c, with 56% of its kinetic energy on Se and 44% on Sn. Under 40 cm⁻¹ the fit can be off by tens of cm⁻¹, and can hide a weak instability.", "A separate calculation of its harmonic spectrum, by frozen waves, found no imaginary mode at its own wavevectors.", "The remaining notes are on the crystal's structure and ground state.", "The crystal's relaxation began in space group C2/m with 3 atoms in the primitive cell, and ended within 0.03 Å of the higher symmetry of space group R-3m.", "The crystal lies 6 meV per atom above another structure of this formula, a measured one (COD 1548807) in space group P-3m1.", "At its size, the gap in r²SCAN+rVV10 is typically 20 to 40% too narrow, by our tests, and can be under half the real one."]}, "run_times": {"this_property": ["Drawing of randomly displaced supercells: 1 s on 4 vCPUs (Intel Xeon).", "r²SCAN+rVV10 single point, 52 runs: from 9 s (30 atoms, 2×2×2 k-mesh) to 26 s (30 atoms, 3×3×3 k-mesh) on 16 vCPUs (AMD EPYC), summing to 12 min.", "r²SCAN+rVV10 single point, 48 runs: from 13 s (21 atoms, 10 k-points) to 32 s (24 atoms, 12 k-points) on 4 vCPUs (AMD EPYC), summing to 18 min.", "r²SCAN DFPT permittivity and Born charges with their ground state (3 atoms, 500 k-points, further k-points of its own for the field's response): 38 s on 4 vCPUs (AMD EPYC).", "phono3py and FourPhonon, phonon Boltzmann transport with three-phonon scattering and randomly sampled four-phonon processes, after a fit of force constants to given forces (3 atoms, 6,615 three-phonon q-points): 6.3 min on 16 vCPUs (AMD EPYC).", "Together these used 6.1 vCPU-hours."]}}